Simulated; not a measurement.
{"formula": "SrGeSe2", "space_group": "Pmn2_1", "property": "relaxed structure and formation energy", "method": {"name": "r²SCAN+rVV10", "program": "dft"}, "notes": ["A learned potential took the relaxation's first steps, and DFT finished it. No distortion of lower symmetry was looked for, except any that an order of spins or orbitals brings, so the crystal may be unstable against one.", "The hull is built from a list of measured and predicted phases of these elements, in the same method. Most of those were relaxed by a learned potential and then loosely by DFT, which in a few left the potential's cell as it was.", "A label such as Se1 counts that element's sites, in the structure's order.", "The formation energy is relative to fcc Sr (ferromagnetic in r²SCAN+rVV10, unlike the real metal; the moments lower that metal by about 8 meV per Sr atom), diamond Ge and trigonal Se.", "The gap in r²SCAN+rVV10 is typically 20 to 30% too narrow, by our tests."], "structure": {"cell": {"a": 4.151, "b": 11.959, "c": 4.4}, "sites": [["Sr", "2a", 0, 0.1334, 0], ["Ge", "2a", 0, 0.6182, -0.0122], ["Se", "2a", 0, 0.3912, 0.8638], ["Se", "2a", 0, 0.8696, 0.002]], "relaxed_in": "r²SCAN+rVV10", "before_relaxation": {"source": "a calculated one from the Open Quantum Materials Database", "space_group": "Pmn2_1", "cell": {"a": 4.205, "b": 12.082, "c": 4.428}, "sites": [["Sr", "2a", 0, 0.1309, 0], ["Ge", "2a", 0, 0.6155, 0.0217], ["Se", "2a", 0, 0.3902, 0.9049], ["Se", "2a", 0, 0.8678, 0.0023]]}}, "values": {"formation_energy_eV_per_atom": -1.223, "energy_above_hull_meV_per_atom": 114, "cohesive_energy_eV_per_atom": 4.07, "band_gap_eV": 1.3, "gap_is_direct": false, "least_direct_gap_eV": 1.32, "density_g_per_cm3": 4.84, "volume_Å3_per_atom": 27.3, "magnetic_order": "none", "dimensions_of_bonding": 3, "is_polar": true, "nearest_neighbours_Å": {"Ge–Se": 2.66, "Sr–Se": 3.02}, "neighbours": {"Sr": "6 Se at 3.02 to 3.15 Å [SrSe₆ octahedron, angles 83 to 99°]", "Ge": "4 Se (2 at 2.66, 1 at 2.77 and 1 at 3.01 Å) [GeSe₄, with angles of 92, 95, 103 and 170°; 2 more Se at 3.44 Å]", "Se1": "3 Ge (2 at 2.66 and 1 at 2.77 Å) and 1 Sr at 3.14 Å", "Se2": "1 Ge at 3.01 Å and 5 Sr (2 at 3.02, 2 at 3.03 and 1 at 3.15 Å)"}, "lowest_mixture_of_other_formulas": [{"formula": "Sr2Ge2Se5", "space_group": "P2_1/c", "share_of_atoms": 0.75, "formation_energy_eV_per_atom": -1.252, "structure_is_from": "the Materials Project"}, {"formula": "SrSe", "space_group": "Fm-3m", "share_of_atoms": 0.167, "formation_energy_eV_per_atom": -2.388, "structure_is_from": "the Materials Project"}, {"formula": "Ge", "share_of_atoms": 0.083}], "energy_above_that_mixture_meV_per_atom": 114}, "notes_on_the_results": {"notes": ["Through its 6 Se, Sr shares edges with 8 Sr and 2 Ge, and corners with 4 Sr (Sr–Se–Sr 179°) and 4 Ge. Through its 4 Se, Ge shares edges with 2 Sr, and corners with 4 Sr and 6 Ge (Ge–Se–Ge 99 to 103°).", "Another structure of this formula, one from OQMD in space group Pmc2_1, lies 72 meV per atom below the crystal. That structure has a formation energy of −1.295 eV per atom and 25.8 Å³ per atom, and is listed with 8 atoms in its primitive cell. On its own mesh of k-points, that structure's gap is 1.2 eV in r²SCAN+rVV10.", "No moments survive from a start with parallel spins.", "The band gap is indirect, from a point near k = (0.05, 0.5, 0.42) to a point near k = (0, 0.16, 0.42). At their nearest, the two edges' k-points lie 0.20 Å⁻¹ apart. The least direct gap lies at a point near k = (0.03, 0.5, 0.42). Here k is in the reciprocal axes of the conventional cell."], "on_the_method": {"known_error": "On compounds with a large volume per atom in our tests, it missed measured formation enthalpies by 0.06 eV per atom and volumes by 1.7% on average. Its competing phases and elements may have used any of our builds. Put on one zero, their energies agreed within 0.13 meV per atom in nine of ten, but about one magnetic run in fifty ended in another state."}}, "run_times": {"relaxation_and_ground_state": ["The learned potential PET-MAD, first guess at the structure, which DFT may not use (8 atoms): 15 s on 4 vCPUs (AMD EPYC).", "r²SCAN+rVV10 single point, 2 runs (8 atoms): 15 s (196 k-points) and 19 s (50 k-points, spin-polarised) on 4 vCPUs (AMD EPYC).", "r²SCAN+rVV10 relaxation (8 atoms, 50 k-points, 8 steps): 36 s on 4 vCPUs (AMD EPYC).", "r²SCAN+rVV10 single point with band energies (8 atoms, 50 k-points, bands at 86 k-points): 10 s on 16 vCPUs (AMD EPYC).", "r²SCAN+rVV10 single point with band energies, 4 runs (8 atoms, 50 k-points): from 13 s (bands at 8 k-points) to 19 s (bands at 69 k-points) on 4 vCPUs (AMD EPYC), summing to 63 s.", "Together these used 13 vCPU-minutes."]}}